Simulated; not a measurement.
{"series": "Rh(CH2CHCHCH2)(Cp)* → Rh(cyclo[CCHCHCHCH])(CH2CHCHCH2)* + H* (Cp is cyclopentadienyl, C5H5), on the clean faces of conductors", "what_changes": "the face", "about": "These values are gathered from the members' own records, and the series may have further members that aren't given here. A pair of members is compared in the methods that have both. The methods disagree on it if two put it in opposite orders, each by more than any stated margin, and it's otherwise too close to tell if one is within that margin. Signs are counted likewise. A percentage is null where the mean size is within the margin. Agreement between methods doesn't show that they're right.", "quantities": [{"quantity": "the reaction's energy, in eV", "methods_and_checks": ["Plane-wave PAW DFT. rev-vdW-DF2 made the structures and vibrations, from starts that learned potentials proposed, and r²SCAN+rVV10, optB88-vdW and RPBE are single points on those structures. optB88-vdW is close kin to rev-vdW-DF2, so their agreement shows little, and RPBE has no dispersion, so it binds large fragments too weakly. A star marks what is adsorbed. Each fragment is alone in its cell on a clean face, where a film that grows is crowded and rough. Energies are electronic, with no zero-point energy unless they say so. Against 9 binding energies of H, O and small molecules on Ru, Rh and Ir, derived from measurements, the mean absolute error was 0.33 eV (29% of the mean size) in rev-vdW-DF2, 0.49 (43%) in r²SCAN+rVV10, 0.33 (29%) in optB88-vdW and 0.29 (25%) in RPBE. In rev-vdW-DF2, all of them were too strong. RPBE's error is mostly that of NH₃ and two alkanes, which it binds too weakly or not at all. In rev-vdW-DF2, 7 differences between them of over 0.2 eV (0.61 on average) were 25% off, and 100% had the right sign. So rev-vdW-DF2 missed our pass mark (0.2 eV and 25%, with differences under 50% off and 85% right in sign). Trends between faces are barely tested. No measured case had a halogen, a precursor or a large ligand, or was on Mo or a compound. In all 26 whole reactions that were checked against tabulated enthalpies (of metal halides, carbonyls and RuO₄), all four methods put the way from the gaseous precursor to the film too far uphill, by a mean 1.6 to 1.9 eV a molecule (47% to 57% of the mean size). Their spread doesn't show this error, and how it's shared among the steps is unknown."], "members": [{"member": "Rh(100)", "note": "Rh(CH2CHCHCH2)(Cp)* has a ring that lies on the slab, and holds its Rh by only one carbon, so it's well on the way to splitting. Rh(cyclo[CCHCHCHCH])(CH2CHCHCH2)* has a ring that lies on the slab, and holds its Rh by only one carbon, so it's well on the way to splitting.", "rev-vdW-DF2": -0.65, "r²SCAN+rVV10": -0.67, "optB88-vdW": -0.7, "RPBE": -0.8}, {"member": "Rh(111)", "note": "Rh(CH2CHCHCH2)(Cp)* has a ring that lies on the slab, and holds its Rh by only one carbon, so it's well on the way to splitting. Rh(cyclo[CCHCHCHCH])(CH2CHCHCH2)* has a ring that lies on the slab, and holds its Rh by only one carbon, so it's well on the way to splitting.", "rev-vdW-DF2": -0.86, "r²SCAN+rVV10": -1.03, "optB88-vdW": -0.76, "RPBE": -0.59}, {"member": "Rh(211)", "note": "Rh(cyclo[CCHCHCHCH])(CH2CHCHCH2)* has a ring that lies on the slab, and holds its Rh by only one carbon, so it's well on the way to splitting.", "rev-vdW-DF2": -0.98, "r²SCAN+rVV10": -1.06, "optB88-vdW": -0.87, "RPBE": -1.02}], "agreement": {"margin": 0.05, "all methods but RPBE": {"on_each_member's_sign": {"agree": 3, "disagree": 0}, "on_each_pair's_order": {"agree": 2, "disagree": 0, "too_close_to_tell": 1}}, "all methods": {"on_each_member's_sign": {"agree": 3, "disagree": 0}, "on_each_pair's_order": {"agree": 1, "disagree": 1, "too_close_to_tell": 1}}, "r²SCAN+rVV10 against rev-vdW-DF2": {"on_each_member's_sign": {"agree": 3, "disagree": 0}, "on_each_pair's_order": {"agree": 2, "disagree": 0, "too_close_to_tell": 1}, "mean_difference": -0.09, "mean_absolute_difference_as_percent_of_the_mean_size": 10.8, "mean_absolute_difference_in_changes_between_members_as_percent_of_their_mean_size": 45.5}, "optB88-vdW against rev-vdW-DF2": {"on_each_member's_sign": {"agree": 3, "disagree": 0}, "on_each_pair's_order": {"agree": 3, "disagree": 0}, "mean_difference": 0.0533, "mean_absolute_difference_as_percent_of_the_mean_size": 10.4, "mean_absolute_difference_in_changes_between_members_as_percent_of_their_mean_size": 48.5}, "RPBE against rev-vdW-DF2": {"on_each_member's_sign": {"agree": 3, "disagree": 0}, "on_each_pair's_order": {"agree": 2, "disagree": 1}, "mean_difference": 0.0267, "mean_absolute_difference_as_percent_of_the_mean_size": 18.5, "mean_absolute_difference_in_changes_between_members_as_percent_of_their_mean_size": 127.3}}}, {"quantity": "the barrier, as the rise from the reactants to the highest of them, the top and the products, in eV", "methods_and_checks": ["Plane-wave PAW DFT. rev-vdW-DF2 made the structures and vibrations, from starts that learned potentials proposed, and r²SCAN+rVV10, optB88-vdW and RPBE are single points on those structures. optB88-vdW is close kin to rev-vdW-DF2, so their agreement shows little, and RPBE has no dispersion, so it binds large fragments too weakly. A star marks what is adsorbed. Each fragment is alone in its cell on a clean face, where a film that grows is crowded and rough. Energies are electronic, with no zero-point energy unless they say so. Against 15 barriers of small molecules on Ru, Rh, Ir and NiAl, derived from measurements (three are those of functionals that match molecular beams, one of them RPBE), the mean absolute error was 0.41 eV (46% of the mean size) in rev-vdW-DF2, 0.50 (55%) in r²SCAN+rVV10, 0.35 (39%) in optB88-vdW and 0.16 (18%) in RPBE. On average rev-vdW-DF2 put the 7 from the gas 0.56 eV (77%) too low, the 5 splittings on the surface 0.29 eV (31%) too low and the 3 recombinations 0.28 eV (22%) too high. In rev-vdW-DF2, 29 differences between them of over 0.2 eV (0.87 on average) were 58% off, and 86% had the right sign. So rev-vdW-DF2 missed our pass mark (0.2 eV and 25%, with differences under 50% off and 85% right in sign). RPBE met it. Trends between faces are barely tested. No measured case had a halogen, a precursor or a large ligand, or was on Mo or a silicide. In all 26 whole reactions that were checked against tabulated enthalpies (of metal halides, carbonyls and RuO₄), all four methods put the way from the gaseous precursor to the film too far uphill, by a mean 1.6 to 1.9 eV a molecule (47% to 57% of the mean size). Their spread doesn't show this error, and how it's shared among the steps is unknown."], "members": [{"member": "Rh(100)", "note": "Rh(CH2CHCHCH2)(Cp)* has a ring that lies on the slab, and holds its Rh by only one carbon, so it's well on the way to splitting. Rh(cyclo[CCHCHCHCH])(CH2CHCHCH2)* has a ring that lies on the slab, and holds its Rh by only one carbon, so it's well on the way to splitting. On PET-MAD the molecule broke as it landed in 17 of 112 tries, so it probably also has a faster way to split than this one.", "rev-vdW-DF2": 0.47, "r²SCAN+rVV10": 0.42, "optB88-vdW": 0.51, "RPBE": 0.52}, {"member": "Rh(111)", "note": "Rh(CH2CHCHCH2)(Cp)* has a ring that lies on the slab, and holds its Rh by only one carbon, so it's well on the way to splitting. Rh(cyclo[CCHCHCHCH])(CH2CHCHCH2)* has a ring that lies on the slab, and holds its Rh by only one carbon, so it's well on the way to splitting.", "rev-vdW-DF2": 0.54, "r²SCAN+rVV10": 0.54, "optB88-vdW": 0.58, "RPBE": 0.69}, {"member": "Rh(211)", "note": "Rh(cyclo[CCHCHCHCH])(CH2CHCHCH2)* has a ring that lies on the slab, and holds its Rh by only one carbon, so it's well on the way to splitting.", "rev-vdW-DF2": 0.51, "r²SCAN+rVV10": 0.5, "optB88-vdW": 0.61, "RPBE": 0.59}], "agreement": {"margin": 0.05, "all methods but RPBE": {"on_each_member's_sign": {"agree": 3, "disagree": 0}, "on_each_pair's_order": {"agree": 1, "disagree": 0, "too_close_to_tell": 2}}, "all methods": {"on_each_member's_sign": {"agree": 3, "disagree": 0}, "on_each_pair's_order": {"agree": 1, "disagree": 0, "too_close_to_tell": 2}}, "r²SCAN+rVV10 against rev-vdW-DF2": {"on_each_member's_sign": {"agree": 3, "disagree": 0}, "on_each_pair's_order": {"agree": 1, "disagree": 0, "too_close_to_tell": 2}, "mean_difference": -0.02, "mean_absolute_difference_as_percent_of_the_mean_size": 3.9, "mean_absolute_difference_in_changes_between_members_as_percent_of_their_mean_size": null}, "optB88-vdW against rev-vdW-DF2": {"on_each_member's_sign": {"agree": 3, "disagree": 0}, "on_each_pair's_order": {"agree": 1, "disagree": 0, "too_close_to_tell": 2}, "mean_difference": 0.06, "mean_absolute_difference_as_percent_of_the_mean_size": 11.8, "mean_absolute_difference_in_changes_between_members_as_percent_of_their_mean_size": null}, "RPBE against rev-vdW-DF2": {"on_each_member's_sign": {"agree": 3, "disagree": 0}, "on_each_pair's_order": {"agree": 1, "disagree": 0, "too_close_to_tell": 2}, "mean_difference": 0.0933, "mean_absolute_difference_as_percent_of_the_mean_size": 18.4, "mean_absolute_difference_in_changes_between_members_as_percent_of_their_mean_size": null}}}]}